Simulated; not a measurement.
{"material": "amorphous Sb₄₁Se₅₉", "family": "selector and phase-change alloys", "design": {"base": "Se", "second": "Sb", "second_percent": 41, "third": null, "third_percent": 0, "fourth": null, "fourth_percent": 0}, "nominal_atomic_percent": {"Sb": 41.0, "Se": 59.0}, "method": "One cell of this glass, which learned potentials quenched from the melt and DFT then relaxed. One cell's values scatter about the glass's. The melts were cooled under a load, which was chosen to bring six trial glasses near their measured densities. So fast a quench leaves more disorder than a real glass has, and the composition may really crystallise or unmix. VASP then calculated the cells in r²SCAN+rVV10 at one k-point, without spin. A cell counts as relaxed if no force is over 0.15 eV/Å. A learned potential proposes how the ions follow a strain or a field, and directions in which it slides are pinned. That can leave one cell's modulus a fifth too high. The moduli are Voigt's averages, an upper bound. Neighbours are counted within 0.4 Å of the sum of their covalent radii but not across four-membered rings, and their means are over the atoms. The mean bond length averages each kind of bond's median. The formation energy is from the elements' crystals and molecules, whose runs had their own cutoff and k-meshes, with no correction. The electrons' responses are plain r²SCAN's. The spectrum is of independent electrons on a finer mesh, with the empty bands raised by HSE06's shift. Tauc's line is fitted where α is 100,000 to 400,000 per cm. The index is at 1550 nm, from that spectrum alone. The index leaves out the defects' absorption, below the Tauc gap or under 0.25 eV in r²SCAN. A nearly gapless cell's index can be a fifth from the others'.", "check_against_measurements": {"summary": "Against measurements on chalcogenide films and glasses, this method's mean error, and its root-mean-square error in a change, were: density 3% low and 4% (32 cases, and 1 with no value); Young's modulus 14% low and 20% (32 cases); index 7% high and 11% (18 cases); dielectric constant κ 4% high and 24% (8 cases, and 2 with no value); Tauc gap 22% low and 29% (27 cases). Over amorphous materials of all sorts, they were 1% high and 2% for 50 bond lengths, and 1% high and 13% for 53 coordination numbers. Between like materials the Tauc gap did no better than predicting no change. There were too few cases to judge dielectric constant κ. No formation energy or thermal conductivity was compared.", "properties": {"density": {"bar": "met", "least_change_taken_as_resolved": "10%"}, "Young's modulus": {"bar": "missed, with an error in a change of 20%, against a bar of 13% and 44% for predicting no change", "least_change_taken_as_resolved": "22%"}, "refractive index": {"bar": "missed, with an error in a change of 11%, against a bar of 3.5% and 22% for predicting no change", "least_change_taken_as_resolved": "13%"}, "mean bond length": {"bar": "missed, with an error in a change of 2.7% among films, against a bar of 2% and 22% for predicting no change", "least_change_taken_as_resolved": "4%"}, "mean coordination number": {"bar": "missed, with an error in a change of 13% (15% among films), against a bar of 10% and 69% for predicting no change", "least_change_taken_as_resolved": "17%"}}, "failed": {"Tauc gap, between like materials": "an error in a change of 29%, against a bar of 9% and 24% for predicting no change"}}, "atoms_in_the_cell": {"Sb": 40, "Se": 58}, "density_g_per_cm3": 5.37, "youngs_modulus_gpa": 23.109, "mean_coordination": 2.49, "mean_bond_length_angstrom": 2.661, "formation_energy_ev_per_atom": -0.2, "static_dielectric_constant": 32.026, "refractive_index": 3.537, "tauc_gap_ev": 1.262, "bulk_modulus_gpa": 17.149, "shear_modulus_gpa": 9.06, "electronic_dielectric_constant": 11.731, "hse06_gap_between_levels_at_gamma_ev": 1.308, "failures": [], "structure_from_the_learned_potential": {"cubic_cell_side_angstrom": 14.226, "positions_angstrom": {"Sb": [[11.239, 6.237, 1.864], [0.15, 0.381, 12.003], [12.771, 11.271, 4.159], [1.236, 0.972, 4.225], [3.363, 13.825, 7.308], [7.058, 13.683, 0.277], [7.847, 4.255, 10.506], [8.856, 7.104, 12.825], [0.945, 12.113, 0.852], [6.039, 1.924, 3.761], [13.864, 13.107, 7.93], [9.253, 3.359, 3.346], [4.682, 10.415, 1.234], [10.466, 0.36, 11.192], [12.866, 7.577, 5.151], [12.214, 3.798, 11.842], [4.548, 6.786, 9.979], [1.866, 6.857, 11.26], [3.697, 6.768, 0.694], [1.734, 8.891, 3.075], [2.97, 4.611, 4.021], [9.149, 13.102, 3.777], [4.683, 0.646, 11.192], [10.96, 10.069, 11.71], [4.055, 2.418, 0.376], [8.412, 7.383, 5.581], [12.552, 1.406, 4.822], [6.949, 7.276, 2.063], [7.194, 10.851, 11.909], [1.079, 6.441, 7.522], [12.036, 1.373, 0.637], [2.322, 10.888, 10.947], [10.275, 3.798, 7.222], [8.96, 13.228, 7.982], [13.405, 10.342, 8.867], [5.702, 11.641, 4.692], [13.326, 8.186, 13.451], [6.387, 9.986, 8.057], [5.767, 4.933, 7.12], [3.169, 3.214, 8.957]], "Se": [[10.321, 2.638, 13.231], [11.914, 13.366, 6.074], [12.679, 2.918, 6.905], [8.802, 1.27, 9.194], [4.928, 9.293, 10.407], [1.646, 9.45, 8.882], [2.644, 2.317, 11.335], [1.617, 1.622, 7.645], [6.652, 5.584, 4.756], [10.953, 11.761, 2.407], [4.798, 0.432, 2.01], [0.694, 4.978, 9.903], [8.874, 9.023, 10.582], [2.212, 13.644, 13.439], [7.053, 8.787, 14.11], [6.523, 14.08, 5.427], [4.974, 8.692, 3.319], [4.105, 2.512, 5.348], [5.19, 12.357, 13.26], [12.417, 7.938, 11.013], [2.849, 5.201, 13.047], [12.935, 5.702, 14.169], [0.846, 4.685, 5.607], [0.994, 8.732, 5.627], [5.221, 4.207, 1.771], [2.364, 13.192, 9.659], [14.143, 2.47, 13.621], [7.471, 11.816, 2.2], [7.698, 6.005, 8.513], [7.879, 10.774, 5.743], [1.371, 12.59, 6.04], [10.331, 5.632, 5.236], [9.042, 5.414, 0.785], [1.548, 6.402, 2.139], [12.739, 6.799, 7.632], [5.382, 1.748, 8.904], [4.235, 7.029, 7.325], [11.408, 9.649, 5.758], [1.512, 3.035, 2.535], [12.359, 13.436, 13.294], [6.839, 12.249, 9.402], [11.805, 3.757, 2.715], [10.919, 12.449, 9.515], [13.512, 9.322, 2.311], [10.981, 9.105, 14.206], [6.131, 2.072, 12.882], [9.032, 12.337, 12.94], [9.176, 0.978, 2.074], [12.388, 1.776, 10.097], [2.783, 9.194, 14.089], [13.943, 11.409, 11.246], [10.177, 5.381, 10.735], [14.024, 13.898, 2.421], [2.854, 11.87, 2.613], [6.681, 5.751, 12.272], [8.933, 8.425, 3.262], [4.271, 10.881, 6.897], [9.152, 2.076, 5.648]]}}, "structure_relaxed_by_dft": {"cubic_cell_side_angstrom": 14.297, "positions_angstrom": {"Sb": [[11.446, 6.37, 1.783], [0.127, 0.361, 12.024], [12.808, 11.379, 4.176], [1.284, 0.951, 4.189], [3.488, 13.195, 7.318], [6.672, 14.176, 0.311], [8.036, 4.328, 10.58], [9.067, 7.294, 12.86], [0.829, 12.202, 0.824], [6.018, 1.923, 3.914], [14.158, 13.449, 8.066], [9.376, 3.557, 3.322], [4.637, 10.481, 1.074], [10.462, 0.391, 11.175], [12.934, 7.683, 5.199], [12.243, 3.844, 11.814], [4.581, 6.427, 10.097], [1.908, 6.74, 11.341], [3.762, 6.698, 0.764], [1.801, 8.949, 3.173], [3.041, 4.705, 4.144], [9.262, 13.354, 3.71], [4.794, 0.786, 11.111], [10.77, 10.704, 11.97], [3.731, 2.578, 0.524], [8.607, 7.559, 5.594], [12.665, 1.493, 4.811], [7.151, 7.346, 1.987], [7.065, 10.854, 11.842], [1.071, 6.411, 7.569], [11.996, 1.381, 0.556], [2.632, 10.764, 11.188], [10.302, 3.863, 7.212], [9.004, 13.282, 8.002], [13.577, 9.803, 9.541], [5.811, 11.757, 4.426], [13.431, 8.433, 13.441], [6.395, 9.976, 7.989], [6.122, 4.689, 7.025], [2.78, 3.08, 8.919]], "Se": [[10.316, 2.684, 13.19], [12.134, 13.694, 6.313], [12.725, 3.083, 6.856], [8.674, 1.219, 9.2], [5.002, 8.965, 10.488], [1.797, 9.109, 9.3], [2.563, 2.228, 11.361], [1.367, 1.29, 7.533], [6.652, 6.0, 4.768], [11.006, 11.933, 2.382], [4.677, 0.47, 2.08], [0.618, 4.913, 9.953], [9.033, 9.247, 10.683], [2.149, 13.738, 13.535], [7.345, 8.97, 14.19], [6.51, 14.141, 5.47], [5.106, 8.876, 3.132], [4.023, 2.541, 5.473], [5.228, 12.584, 13.142], [12.601, 7.891, 11.017], [2.987, 5.073, 13.21], [12.991, 5.887, 14.035], [0.848, 4.674, 5.647], [1.032, 8.72, 5.705], [5.14, 4.256, 1.852], [2.608, 13.038, 9.766], [14.154, 2.406, 13.687], [7.456, 12.03, 2.3], [7.683, 6.069, 8.598], [7.781, 10.775, 5.779], [1.268, 12.361, 6.158], [10.416, 5.656, 5.219], [9.192, 5.591, 0.758], [1.566, 6.451, 2.215], [12.792, 6.967, 7.707], [5.341, 2.207, 8.972], [4.147, 6.375, 7.452], [11.436, 9.744, 5.756], [1.581, 3.095, 2.59], [12.336, 13.495, 13.266], [6.796, 12.248, 9.327], [11.945, 3.823, 2.609], [10.982, 12.506, 9.551], [13.634, 9.474, 2.42], [11.068, 9.232, 14.275], [5.968, 2.157, 13.099], [8.949, 12.311, 12.948], [9.077, 1.129, 2.059], [12.398, 1.756, 10.083], [2.731, 9.127, 14.149], [0.005, 11.185, 11.662], [10.371, 5.437, 10.647], [14.023, 14.001, 2.437], [2.826, 11.907, 2.496], [6.902, 5.852, 12.336], [9.089, 8.537, 3.24], [4.136, 10.611, 6.918], [9.182, 2.191, 5.57]]}}, "run_times": ["melt and quench on a learned NEP in LAMMPS, and an anneal on PET-MAD-S 1.6, 6 runs (98 to 102 atoms): 839 to 1,061 s each on 4 vCPUs (AMD EPYC).", "r²SCAN+rVV10 relaxation in VASP, 5 runs (98 to 102 atoms): 662 to 2,339 s each on 16 vCPUs (AMD EPYC).", "r²SCAN response to a field in VASP, 3 runs (98 to 102 atoms): 896 to 1,610 s each on 16 vCPUs (AMD EPYC, Intel Xeon).", "r²SCAN+rVV10 force constants in VASP, 3 runs (98 to 102 atoms): 415 to 604 s each on 16 vCPUs (AMD EPYC).", "r²SCAN+rVV10 elastic constants in VASP, 4 runs (98 to 102 atoms): 655 to 1,092 s each on 16 vCPUs (AMD EPYC, Intel Xeon).", "HSE06 levels in VASP, 3 runs (98 to 102 atoms): 147 to 196 s each on 16 vCPUs (AMD EPYC, Intel Xeon).", "r²SCAN optical spectrum in VASP, 3 runs (98 to 102 atoms): 347 to 614 s each on 16 vCPUs (AMD EPYC, Intel Xeon).", "r²SCAN+rVV10 elastic constants in VASP, with no result: 1,544 s on 16 vCPUs (AMD EPYC)."]}